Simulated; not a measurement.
{"formula": "Rb3NpPu3Se8", "space_group": "R-3m", "property": "a calculation that gave no result", "of": {"calculation": "relaxation and ground state"}, "method": {"name": "r²SCAN+rVV10", "program": "dft"}, "structure": {"left_out_as_possibly_compressed": true, "relaxed_in": null, "starting_structure": "a calculated one from the Alexandria database"}, "notes_on_the_results": {"notes": ["The electrons settled in another state when the bands were calculated."]}, "run_times": {"relaxation_and_ground_state": ["The learned potential PET-OMat, first guess at the structure, which DFT may not use (15 atoms): 13 s on 4 vCPUs (Intel Xeon).", "r²SCAN+rVV10 single point (15 atoms, 25 k-points, spin-polarised): 3.9 min on 4 vCPUs (Intel Xeon).", "r²SCAN+rVV10 single point, 13 runs (spin-polarised): from 34 s (15 atoms, 98 k-points, light settings) to 10 min (30 atoms, 49 k-points) on 16 vCPUs, summing to 53 min.", "r²SCAN+rVV10 relaxation, 5 runs (spin-polarised): from 2.6 min (30 atoms, 25 k-points, 2 steps) to 26 min (30 atoms, 25 k-points, 5 steps) on 16 vCPUs, summing to 44 min.", "r²SCAN+rVV10 relaxation, 2 runs (30 atoms, 49 k-points, spin-polarised): 20 min (5 steps) and 43 min (6 steps) on 32 vCPUs (Intel Xeon).", "r²SCAN+rVV10 single point with band energies, 5 runs (15 atoms, 6×6×6 k-mesh, bands at 48 k-points, spin-polarised): 4.6 to 12 min each on 16 vCPUs (Intel Xeon), summing to 33 min.", "Together these used 68 vCPU-hours."]}}